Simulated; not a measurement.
{"fragment": "RuO2", "formula": "RuO2", "face": "CsCl-type RuSi(110)", "about": "Part of a network of reactions for the thermal atomic layer deposition of RuSi on itself. The slab was cut from the crystal at rev-vdW-DF2's lattice (a = 2.931 Å), and is 6.3 Å thick, with its lowest 50% of atoms held and Ru and Si outermost. In rev-vdW-DF2 it had the lowest surface energy of 8 endings of 5 low-index faces that aren't polar, each in its smallest cell, at chemical potentials midway between those of the film's equilibria with its two neighbouring solids. In rev-vdW-DF2's tests of this slab with Cl, CO and an adatom, a finer k-mesh than the energies' moved an energy of adsorption by up to 0.03 eV (1.5%), a wider cell (where the site was the same) by 0.02 eV (1.1%), and more held layers by 0.04 eV (2.2%), where the percentages are of those energies' mean size. The film is taken to be this form of the crystal, though it may grow in another, or be amorphous.", "method": "Plane-wave PAW DFT. rev-vdW-DF2 made the structures and vibrations, from starts that learned potentials proposed, and r²SCAN+rVV10, optB88-vdW and RPBE are single points on those structures. optB88-vdW is close kin to rev-vdW-DF2, so their agreement shows little, and RPBE has no dispersion, so it binds large fragments too weakly. A star marks what is adsorbed. Each fragment is alone in its cell on a clean face, where a film that grows is crowded and rough. Energies are electronic, with no zero-point energy unless they say so. The slab is Ru32Si32, with its lowest 32 atoms held, in a cell of 0.97 nm² by 22.5 Å, with a dipole correction. Its k-mesh is 2×2 shifted for structures and 3×3 for energies, which are extrapolated from a Gaussian smearing of 0.2 eV. Each energy had a search for lower electronic states. rev-vdW-DF2's also tested for a magnet, and the other methods have spin only where it found one. Free molecules and solids were relaxed in rev-vdW-DF2 too, in cells and meshes of their own, and each method has one cutoff for them and the slab. Atoms count as bonded within 1.22 times the sum of their covalent radii plus 0.1 Å, and hollows of different stacking aren't told apart. Wavenumbers are with the slab held still, so by the reduced mass the stretch of a bond to one of its atoms is too low, by up to about half where that atom is much the lighter.", "search": "The learned potential PET-MAD relaxed 48 starts, which were made by docking it at random sites. It then tried 32 changes to the lowest. Another learned potential relaxed 48 more starts. DFT relaxed 6 of the proposed structures. Its state came from none of those searches' starts, but from a second search or a saddle's descent.", "known_errors": ["Against 9 binding energies of H, O and small molecules on Ru, Rh and Ir, derived from measurements, the mean absolute error was 0.33 eV (29% of the mean size) in rev-vdW-DF2, 0.49 (43%) in r²SCAN+rVV10, 0.33 (29%) in optB88-vdW and 0.29 (25%) in RPBE. In rev-vdW-DF2, all of them were too strong. RPBE's error is mostly that of NH₃ and two alkanes, which it binds too weakly or not at all. In rev-vdW-DF2, 7 differences between them of over 0.2 eV (0.61 on average) were 25% off, and 100% had the right sign. So rev-vdW-DF2 missed our pass mark (0.2 eV and 25%, with differences under 50% off and 85% right in sign). Trends between faces are barely tested. No measured case had a halogen, a precursor or a large ligand, or was on Mo or a compound.", "In all 26 whole reactions that were checked against tabulated enthalpies (of metal halides, carbonyls and RuO₄), all four methods put the way from the gaseous precursor to the film too far uphill, by a mean 1.6 to 1.9 eV a molecule (47% to 57% of the mean size). Their spread doesn't show this error, and how it's shared among the steps is unknown.", "A random 75 early fragments were searched again, about three times as hard and from another seed. In rev-vdW-DF2 that found a state over 0.1 eV lower (3% of a mean formation energy) in 6 of them, by at most 0.8 eV. The larger ones among them had had about 50 to 65 starts on PET-MAD, where later ones have 112."], "first_starts_that_became_something_else_on_PET-MAD": {"RuO* + O*": 1}, "adsorption_energy_eV": {"reaction": "RuO2(g) → RuO2*", "rev-vdW-DF2": -4.96, "r²SCAN+rVV10": -5.26, "optB88-vdW": -5.4, "RPBE": -3.61, "range": "1.79 eV, 37% of their mean size (0.44 eV without RPBE)", "signs": "agree"}, "formation_energy_eV": {"reaction": "Ru(solid) + 2 H2O(g) → RuO2* + 2 H2(g)", "rev-vdW-DF2": 1.07, "r²SCAN+rVV10": 1.24, "optB88-vdW": 0.36, "RPBE": 1.66, "range": "1.30 eV, 120% of their mean size (0.88 eV without RPBE)", "signs": "agree"}, "desorption": {"about": "Whole, by detailed balance with an ideal gas, assuming that every collision sticks with no barrier, on 15 sites a nm². It may react sooner. The adsorbate's atoms vibrate harmonically on a rigid slab, with imaginary modes and those under 50 cm⁻¹ raised to that, which understates the entropy of what is loosely bound.", "°C": [200, 300, 400], "rev-vdW-DF2_zero_point_change_on_adsorbing_eV": 0.07, "free_energy_of_adsorption_at_10_Pa_eV": {"rev-vdW-DF2": [-3.52, -3.24, -2.96], "r²SCAN+rVV10": [-3.82, -3.53, -3.25], "optB88-vdW": [-3.96, -3.67, -3.39], "RPBE": [-2.17, -1.89, -1.6]}, "log10_rate_constant_per_s": {"rev-vdW-DF2": [-33.7, -24.7, -18.4], "r²SCAN+rVV10": [-36.8, -27.2, -20.5], "optB88-vdW": [-38.3, -28.5, -21.6], "RPBE": [-19.3, -12.8, -8.2], "range": [19.0, 15.7, 13.4], "range_without_RPBE": [4.6, 3.8, 3.2]}}, "in_rev-vdW-DF2": {"bonded": "Ru to 2 Ru; O to 1 Si (×2)", "bonds_to_the_slab_Å": {"Ru1–Ru(s)": [2.34, 2.34], "O2–Si(s)": [1.62], "O3–Si(s)": [1.62]}, "own_bonds_Å": {"Ru1–O2": 1.95, "Ru1–O3": 1.95}, "bader_charge_e": -2.03, "bader_charges_e": {"Ru1": 0.66, "O2": -1.34, "O3": -1.34}, "work_function_eV": {"clean": 5.14, "with_it": 5.16}, "d_band_centre_of_the_bonded_atoms_when_clean_eV": -1.33, "largest_move_of_a_slab_atom_Å": 1.56, "wavenumbers_cm-1": "132 148 181 213 222 493 500 685 693", "poses_and_their_eV_above_it_on_the_structures_mesh": [["Ru to 2 Ru; O to 1 Si (×2)", 0.0], ["Ru to 2 Ru and 2 Si; O to 1 Si; O to 1 Ru", 0.77], ["Ru to 2 Ru and 2 Si; O to 1 Si; O to 1 Ru and 1 Si", 0.79], ["Ru to 2 Ru and 2 Si; O to 1 Ru and 1 Si; O to 1 Si", 0.79], ["Ru to 2 Ru and 2 Si; O to 1 Ru (×2)", 0.79], ["Ru to 2 Ru and 2 Si; O to 1 Ru and 1 Si; O to 1 Si", 0.9]], "structure_Å": "Ru1 0.00 0.00 1.76; O2 1.51 -1.07 2.36; O3 -1.51 1.07 2.36; Ru(s) -0.85 -1.20 -0.06; Ru(s) 0.85 1.20 -0.06; Si(s) 2.47 -1.74 1.23; Si(s) -2.47 1.74 1.23"}, "notes_on_the_results": {"doubts": ["It moves an atom of the slab by 1.56 Å, so it doesn't simply lie on the face as that was cut."]}, "run_times": ["a search for a fragment's poses with the learned potential PET-MAD (67 atoms): 111 s on 16 vCPUs (AMD EPYC).", "relaxations with a learned potential, and not DFT (67 atoms): 6 s on one shared H100.", "rev-vdW-DF2 relaxation of a slab, 7 runs (64 to 67 atoms): 22 to 170 s each on 16 vCPUs (AMD EPYC).", "rev-vdW-DF2 single point on a slab, with a search for lower electronic states, 3 runs (64 to 67 atoms): 13 to 180 s each on 16 vCPUs (AMD EPYC).", "r²SCAN+rVV10 single point on a slab, with a search for lower electronic states, 2 runs (64 to 67 atoms): 57 to 89 s each on 16 vCPUs (AMD EPYC).", "optB88-vdW single point on a slab, with a search for lower electronic states, 2 runs (64 to 67 atoms): 25 s each on 16 vCPUs (AMD EPYC).", "RPBE single point on a slab, with a search for lower electronic states, 2 runs (64 to 67 atoms): 15 to 19 s each on 16 vCPUs (AMD EPYC).", "rev-vdW-DF2 force constants of an adsorbate by finite differences in the DFT code (67 atoms): 143 s on 16 vCPUs (AMD EPYC)."]}